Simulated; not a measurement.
{"formula": "Bi2NiUO8", "space_group": "Cmmm", "property": "Bader charges", "method": {"name": "r²SCAN+U (U = 2.4 eV on Ni and 1 eV on uranium), with Bader's analysis of the density", "program": "our DFT code", "known_error": "In our tests on over 100 crystals, our DFT code's and VASP's mean charges of an element differed by 0.01 e in the median, and by about 0.3 e at most, in perchlorates, where our DFT code's match a calculation with all the electrons."}, "notes": ["A Bader charge is not an oxidation state: in a salt it's usually smaller, and in an alloy it also counts how the atoms share the space.", "Our own script averages the atoms' charges, and gives any maximum of the density on a bond between two like atoms of a non-metal or metalloid to those atoms.", "Electrons between the atoms, as in an electride, count as an atom's unless the density has a maximum there.", "The values leave out spin–orbit coupling.", "The remaining notes are on the crystal's structure and ground state.", "r²SCAN+U can choose the wrong magnetic order, or give one to a crystal that really has none."], "caution": "The crystal's structure or ground state is in some doubt; see the notes after the results.", "values": {"mean_charges_e": {"Bi": 2.27, "Ni": 1.4, "U": 3.02, "O": -1.12}, "mean_basin_volumes_Å3": {"Bi": 15.2, "Ni": 10.1, "U": 14.4, "O": 14.2}}, "structure": {"cell": {"a": 6.991, "b": 7.092, "c": 6.787}, "sites": [["Bi", "4k", 0, 0, 0.2374], ["Ni", "2b", 0.5, 0, 0], ["U", "2c", 0.5, 0, 0.5], ["O", "4g", 0.2093, 0, 0], ["O", "4h", 0.1939, 0, 0.5], ["O", "8n", 0, 0.3168, 0.2637]], "relaxed_in": "r²SCAN+U (U = 2.4 eV on Ni and 1 eV on uranium)", "starting_structure": "a calculated one from the Alexandria database"}, "ground_state": {"method": "r²SCAN+U", "program": "our DFT code", "energy_above_hull_meV_per_atom": 113, "magnetic_order": "antiferromagnetic", "kind_of_order_is_decided_in_this_method": false}, "notes_on_the_results": {"notes": ["The remaining notes are on the crystal's structure and ground state.", "The magnetic order is undecided, since the lowest states are too close to rank with confidence.", "The crystal comes out as a metal with its U, which suits insulators: a U favours moments, and an order of charges or orbitals that would open a gap can be missed."]}, "run_times": {"this_property": ["Our DFT code, r²SCAN+U single point with Bader charges (24 atoms, 250 k-points, spin-polarised): 47 s on 16 vCPUs (AMD EPYC)."]}}